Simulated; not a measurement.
{"formula": "SrGaSnH", "space_group": "P3m1", "property": "electric field gradients and quadrupole couplings", "method": {"name": "r²SCAN", "program": "dft", "known_error": "In our tests on 74 crystals, 83 quadrupole couplings of various elements lay typically 10% from the measured ones, and within 25% four times in five, though small ones can be far off."}, "notes": ["The gradients are for atoms at rest. Vzz is the tensor's principal value of largest size. A coupling is the size of eQVzz/h, for the isotope's tabulated quadrupole moment Q (Stone, IAEA, INDC(NDS)-0833, 2021).", "Spin–orbit coupling is left out, which can move the gradients at and beside Sn. In our tests it moved some heavy elements' by next to nothing, and Bi's in Bi₂Se₃ by over half.", "Our tests had no ²H.", "The remaining notes are on the crystal's structure and ground state.", "With spin–orbit coupling a gap in r²SCAN is usually too narrow, so it needn't be nearer the real one than the gap without."], "values": {"sites": {"Sr": {"Vzz_1e21_V_per_m2": 2.57, "asymmetry": 0.0, "isotope": "87Sr", "quadrupole_coupling_size_MHz": 19.0, "highest_NQR_line_MHz": 3.16}, "Ga": {"Vzz_1e21_V_per_m2": 3.68, "asymmetry": 0.0, "Vzz_axis": "along c (towards a neighbouring H)", "isotope": "69Ga", "quadrupole_coupling_size_MHz": 15.2, "highest_NQR_line_MHz": 7.6}, "Sn": {"Vzz_1e21_V_per_m2": -12.9, "asymmetry": 0.0}, "H": {"Vzz_1e21_V_per_m2": 0.44, "asymmetry": 0.0, "isotope": "2H", "quadrupole_coupling_size_MHz": 0.03, "highest_NQR_line_MHz": 0.023}}}, "structure": {"cell": {"a": 4.447, "c": 5.164}, "sites": [["Sr", "1a", 0, 0, 0], ["Ga", "1b", "1/3", "2/3", 0.403], ["Sn", "1c", "2/3", "1/3", 0.5471], ["H", "1b", "1/3", "2/3", 0.0708]], "relaxed_in": "r²SCAN", "starting_structure": "a calculated one from the Materials Project"}, "ground_state": {"method": "r²SCAN", "program": "dft", "energy_above_hull_meV_per_atom": 0, "magnetic_order": "none"}, "notes_on_the_results": {"notes": ["By Löwdin's projections, Ga's p orbital along the axis of Vzz holds 0.65 electrons, and the two across it 0.78 each on average. These counts move charge from anions to cations, so they compare only between sites with like neighbours, and to about 0.03 electron. In our tests an imbalance of under 0.2 electron followed the gradient poorly.", "The remaining notes are on the crystal's structure and ground state.", "At its size, the gap in r²SCAN is typically 20 to 40% too narrow, by our tests, and can be under half the real one."]}, "run_times": {"this_property": ["r²SCAN single point with electric field gradients (4 atoms, 525 k-points): 6 s on 4 vCPUs (AMD EPYC).", "r²SCAN single point (4 atoms, 525 k-points): 5 s on 4 vCPUs (AMD EPYC).", "Together these used 44 vCPU-seconds."]}}